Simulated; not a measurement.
{"formula": "In3GaO6", "space_group": "R-3", "property": "a calculation that gave no result", "of": {"calculation": "a search for hops corrected by DFT", "settings": {"ion": "In", "by": "vacancy", "directions": 1}}, "method": {"name": "a search for hops corrected by DFT, for the crystal as relaxed in r²SCAN", "program": "UPET 0.3.1, and the DFT code"}, "notes": ["The remaining notes are on the crystal's structure and ground state.", "The gap of an oxide of Zn, Cd, In or tetravalent Sn in r²SCAN is often half the real one."], "structure": {"cell": {"a": 8.94, "c": 10.578}, "sites": [["In", "18f", 0.0426, 0.2667, 0.2067], ["Ga", "3a", 0, 0, 0], ["Ga", "3b", 0, 0, 0.5], ["O", "18f", 0.0241, 0.2036, 0.4026], ["O", "18f", 0.0268, 0.185, 0.883]], "relaxed_in": "r²SCAN", "starting_structure": "a calculated one from the Alexandria database"}, "ground_state": {"method": "r²SCAN", "program": "dft", "energy_above_hull_meV_per_atom": 20, "magnetic_order": "none"}, "notes_on_the_results": {"notes": ["No barrier is given for In by vacancies, since DFT didn't settle the saddle in 10 steps from the learned potential's structure. The search ran in the learned potential PET-MAD, in a supercell of 60 atoms that repeats every 8.9 Å, with the crystal's lattice held. The vacancy is made by removing In³⁺, against a uniform background charge. A real vacancy may take a lower charge than that. Energies are counted from the vacancy's lowest form, and the potential's values, in the same supercell, are in brackets. Those values and all of the potential's other figures below come from structures that the potential relaxed and DFT didn't. The hops calculated in r²SCAN are one of 3.30 Å along ⟨−1 1 2⟩, with its saddle at 1.70 eV (1.87); one of 3.84 Å along ⟨1 −2 0⟩, at 3.50 eV (1.88). DFT's steps broke off before they had settled the saddle at 3.50 eV, so that energy is only the last step's, and is no result. The potential's own energies, on structures that it relaxed and DFT didn't, give 1.88 eV in this supercell. DFT has no energy for the saddle that limits the path, so none of its figures counts as a value. In the supercell the potential has 1.87 eV for the saddle that limits its own easiest path, and on the same structures, with no atom moved, a second potential, PET-OMat, has 1.92 eV."]}, "run_times": {"this_calculation": ["The learned potential PET-MAD, relaxations and nudged elastic bands for a vacancy's hops, then single points of the smaller cell in PET-OMat (59 atoms, at least 5 paths, minima and saddles relaxed again with 179 atoms): 12 min on 16 vCPUs (AMD EPYC).", "The learned potential PET-MAD, finite-difference Hessian to precondition DFT's steps, 3 runs (59 atoms): 43 s each on 4 vCPUs (AMD EPYC), summing to 2.1 min.", "r²SCAN single point, 18 runs (59 atoms, 1 k-point, charged cell): 13 to 18 s each on 4 vCPUs (AMD EPYC), summing to 4.6 min.", "Together these used 3.6 vCPU-hours."]}}